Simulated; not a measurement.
{"formula": "Pu5Ru3", "space_group": "I4/mcm", "property": "relaxed structure and formation energy", "method": {"name": "r²SCAN", "program": "dft", "known_error": "On compounds of Pa to Cm in our tests, with or without rVV10, it missed over 50 measured formation enthalpies by 0.07 to 0.08 eV per atom and 147 volumes by 2.2% on average."}, "notes": ["A learned potential took the relaxation's first steps, and DFT finished it. No distortion of lower symmetry was looked for, except any that an order of spins or orbitals brings, so the crystal may be unstable against one.", "The values with spin–orbit coupling rest on a further run, with no atom moved and the spins started along c. All the others leave it out. With Pa to Cm we haven't tested the coupling's effect on the formation energy against measurement, and it can differ much between functionals and between programs.", "The hull is built from a list of measured and predicted phases of these elements, in the same method. Most of those were relaxed by a learned potential and then loosely by DFT, which in a few left the potential's cell as it was.", "In our tests the cohesive energies of 22 transition metals missed by 0.4 eV per atom on average, and a compound carries its elements' errors in proportion.", "In our tests the cohesive energies of Th to Cm missed by up to 1 eV per atom.", "The density takes Pu's mass number as 244.", "The states at the Fermi level are averaged over about 0.1 eV.", "A label such as Pu1 counts that element's sites, in the structure's order.", "Our list of phases has no other structure of this formula, so none was compared.", "A partly filled 5f shell has several states in r²SCAN, and a calculation can end in one that is up to 0.1 eV per atom above the lowest, with another gap and another ranking of the magnetic orders. In our tests, r²SCAN's volumes for metals with moments on plutonium ran from 6% too small to 10% too large.", "The moments on plutonium are the spins alone, without the orbital moment, which opposes the spin and is usually as large or larger. The real moments on plutonium, and their order, may be quite different, and in many such metals they vanish. With five 5f electrons plutonium's real moment is about 1 μB at most, and with six it is zero, so a larger spin here doesn't mean a larger real moment.", "Plutonium has no stable isotope, so this crystal is radioactive.", "DFT can miss strong correlation in the 5f bands of plutonium, so the real states at the Fermi level may be quite different.", "r²SCAN can give a metal moments that are too large, or that the real one lacks, and can choose the wrong order."], "caution": "Some of these results are doubtful; see the notes after them.", "structure": {"cell": {"a": 10.71, "c": 6.111}, "sites": [["Pu", "4b", 0, 0.5, 0.25], ["Pu", "16k", 0.086, 0.2136, 0], ["Ru", "4a", 0, 0, 0.25], ["Ru", "8h", 0.1572, 0.6572, 0]], "relaxed_in": "r²SCAN", "before_relaxation": {"source": "a measured one from the Crystallography Open Database", "space_group": "I4/mcm", "cell": {"a": 10.745, "c": 5.719}, "sites": [["Pu", "4b", 0, 0.5, 0.25], ["Pu", "16k", 0.0831, 0.2195, 0], ["Ru", "4a", 0, 0, 0.25], ["Ru", "8h", 0.1596, 0.6596, 0]]}}, "values": {"formation_energy_eV_per_atom": -0.239, "energy_above_hull_meV_per_atom": 3, "cohesive_energy_eV_per_atom": 4.62, "band_gap_eV": 0.0, "states_at_fermi_level_per_eV_per_atom": 1.59, "unenhanced_sommerfeld_coefficient_mJ_per_K2_per_mol_of_atoms": 3.74, "density_g_per_cm3": 14.44, "volume_Å3_per_atom": 21.91, "magnetic_order": "ferrimagnetic", "kind_of_order_is_decided_in_this_method": false, "net_moment_μB_per_formula_unit": 25.87, "formation_energy_with_spin_orbit_eV_per_atom": -0.273, "band_gap_with_spin_orbit_eV": 0.0, "states_at_fermi_level_with_spin_orbit_per_eV_per_atom": 1.64, "dimensions_of_bonding": 3, "is_polar": false, "nearest_neighbours_Å": {"Pu–Ru": 2.82}, "neighbours": {"Pu1": "4 Ru at 2.83 Å and 10 Pu (2 at 3.06 and 8 at 3.55 Å)", "Pu2": "6 Ru (4 at 2.82 to 2.95 and 2 at 3.44 Å) and 9 Pu (1 at 3.03 and 8 at 3.49 to 3.62 Å)", "Ru1": "8 Pu at 2.90 Å and 2 Ru at 3.06 Å", "Ru2": "10 Pu (6 at 2.82 to 2.95 and 4 at 3.44 Å)"}, "lowest_mixture_of_other_formulas": [{"formula": "Pu4Ru3", "space_group": "C2/m", "share_of_atoms": 0.7, "formation_energy_eV_per_atom": -0.273, "structure_is_by_analogy": true}, {"formula": "Pu3Ru", "space_group": "Pnma", "share_of_atoms": 0.3, "formation_energy_eV_per_atom": -0.17, "structure_is_by_analogy": true}], "energy_above_that_mixture_meV_per_atom": 3}, "measured": ["Measured at an unlisted temperature: a = 10.745 Å and c = 5.719 Å (Cromer et al., Acta Crystallographica B 31, 1756, 1975; COD 2106667). The relaxed volume is 6.2% larger. In the measured cell, the relaxed fractional coordinates put every atom within 0.08 Å of its measured place. One Ru atom's 2 nearest Ru in the measured crystal lie at a mean of 2.86 Å, and in the relaxed one the same atoms lie at a mean of 3.06 Å. Either the calculation or the measurement may be at fault, since published coordinates are often much less sure than the cell.", "Measured: density 15.07 g/cm³ (W5Si3 type, single crystal, X-ray density, X-ray diffraction).", "Measured: density 14.8 g/cm³ (W5Si3 type).", "Measured: volume 20.83 Å³/atom (diffraction)."], "notes_on_the_results": {"notes": ["Its volume ends 6% larger and its cell's c ends 7% longer than in the measured structure from which it began, which is beyond the usual error.", "The formation energy is relative to distorted δ-Pu (not its usual form, antiferromagnetic in r²SCAN, unlike the real metal) and hcp Ru.", "The relaxed crystal is itself among the listed phases, and the Materials Project or the COD lists a sample in its space group.", "The magnetic order is undecided, since the lowest states are too close to rank with confidence."]}, "run_times": {"relaxation_and_ground_state": ["r²SCAN single point, 16 runs (spin-polarised): from 53 s (16 atoms, 32 k-points) to 9.2 min (32 atoms, 80 k-points, light settings) on 16 vCPUs (AMD EPYC), summing to 59 min.", "r²SCAN single point, 3 runs (spin-polarised, light settings): from 3.4 min to 9.8 min (both of those: 32 atoms, 80 k-points) on 32 vCPUs, summing to 19 min.", "r²SCAN relaxation, 2 runs (spin-polarised): 7.9 min (16 atoms, 160 k-points, 7 steps) and 14 min (32 atoms, 54 k-points, 8 steps) on 16 vCPUs (AMD EPYC).", "r²SCAN single point with band energies (16 atoms, 256 k-points, bands at 82 k-points, spin-polarised): 1.7 min on 16 vCPUs (AMD EPYC).", "r²SCAN single point with density of states (16 atoms, 81 k-points, 648-point k-mesh for the density of states, spin-polarised): 56 s on 16 vCPUs (AMD EPYC).", "r²SCAN+SOC single point with density of states (16 atoms, 81 k-points, 648-point k-mesh for the density of states): 15 min on 16 vCPUs (AMD EPYC).", "Together these used 36 vCPU-hours."]}}